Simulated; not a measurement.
{"formula": "Hf2TiInB", "space_group": "P4/mmm", "property": "plasma frequency and Fermi velocity", "method": {"name": "r²SCAN", "program": "The DFT code and BoltzTraP2 26.3.1", "known_error": "In our tests on 28 metals, its plasma frequencies missed the measured ones by 13% in the median and were mostly too high, most of all in the magnets Fe and FeSn, at 1.7 and 2.6 times the measured."}, "notes": ["BoltzTraP2 interpolated the bands from 13950 irreducible k-points. The sums over the Fermi surface are at 300 K, without spin–orbit coupling. The plasma frequency is Drude's, unscreened. All electrons are taken to have one mean free path λ, which isn't calculated. Correlations that make electrons heavier are left out.", "These are the figures of the magnetic order that is given, and can change much with that order."], "caution": "Some of these results are doubtful; see the notes after them.", "values": {"plasma_frequency_eV": 0.97, "rms_fermi_velocity_1e5_m_per_s": 2.52, "resistivity_times_mean_free_path_1e-16_ohm_m2": 145, "lowest_plasma_frequency_eV": 0.73, "highest_plasma_frequency_eV": 1.07, "resistivity_times_mean_free_path_along_best_axis_1e-16_ohm_m2": 127, "resistivity_times_mean_free_path_along_worst_axis_1e-16_ohm_m2": 203}, "structure": {"cell": {"a": 4.577, "c": 4.364}, "sites": [["Hf", "2e", 0, 0.5, 0.5], ["Ti", "1a", 0, 0, 0], ["In", "1c", 0.5, 0.5, 0], ["B", "1b", 0, 0, 0.5]], "relaxed_in": "r²SCAN", "starting_structure": "a calculated one from the Alexandria database"}, "ground_state": {"method": "r²SCAN", "program": "dft", "energy_above_hull_meV_per_atom": 33, "magnetic_order": "antiferromagnetic"}, "notes_on_the_results": {"notes": ["The plasma frequency is 1.07 eV in the ab plane and 0.73 along c, with a root mean square of 0.97. On their own k-mesh, these sums have 0.10 states per eV and atom at the Fermi level.", "The resistivity times λ is 127 × 10⁻¹⁶ Ω m² in the ab plane and 203 along c, with a harmonic mean of 145.", "In this method it has few carriers, whose number rests on a slight overlap of the bands, so these figures are only rough.", "The remaining notes are on the crystal's structure and ground state.", "Only some starts reach its moments, and DFT often gives such a metal moments that the real one lacks, so this one's may not be real."]}, "run_times": {"this_property": ["r²SCAN single point with band energies, 30 runs (10 atoms, 8×8×8 k-mesh, spin-polarised): from 21 s (bands at 114 k-points) to 74 s (bands at 1,073 k-points) on 16 vCPUs, summing to 25 min.", "BoltzTraP2, band interpolation and Boltzmann transport, 5 runs (10 atoms, 8 bands): from 4 s (46 irreducible k-points) to 26 s (1,800 irreducible k-points) on 4 vCPUs (AMD EPYC), summing to 46 s.", "BoltzTraP2, band interpolation and Boltzmann transport, 2 runs (10 atoms, 8 bands): 1.9 min (4,851 irreducible k-points) and 17 min (13,950 irreducible k-points) on 32 vCPUs.", "Together these used 17 vCPU-hours."]}}